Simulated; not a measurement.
{"formula": "Sn4As3", "space_group": "R-3m", "property": "Mössbauer parameters", "of": {"nucleus": "119Sn"}, "method": {"name": "r²SCAN+rVV10", "program": "dft", "known_error": "In our tests its isomer shifts missed 27 measured ones by 0.12 mm/s on average, and its splittings were typically a quarter off, and too large for tin(II)."}, "notes": ["The parameters are for atoms at rest. The splitting has the sign of eQVzz, for the excited nucleus's tabulated quadrupole moment Q of −132 mb (Stone, IAEA, INDC(NDS)-0833, 2021). A site's number counts its element's sites in the structure's order.", "The isomer shift is against CaSnO₃ or SnO₂, from the density at the nucleus by a straight line that is fitted to measured shifts. How well it ranks similar crystals hasn't been tested.", "Spin–orbit coupling is left out, which can move the gradients at and beside Sn. In our tests it moved some heavy elements' by next to nothing, and Bi's in Bi₂Se₃ by over half."], "values": {"sites": {"Sn1": {"isomer_shift_mm_per_s": 2.52, "quadrupole_splitting_mm_per_s": 0.43, "Vzz_1e21_V_per_m2": -5.14, "asymmetry": 0, "Vzz_axis": "along c"}, "Sn2": {"isomer_shift_mm_per_s": 2.99, "quadrupole_splitting_mm_per_s": -0.01, "Vzz_1e21_V_per_m2": 0.064, "asymmetry": 0, "Vzz_axis": "along c"}}, "mean_isomer_shift_mm_per_s": 2.76}, "structure": {"cell": {"a": 4.092, "c": 36.105}, "sites": [["Sn", "6c", 0, 0, 0.1357], ["Sn", "6c", 0, 0, 0.289], ["As", "3a", 0, 0, 0], ["As", "6c", 0, 0, 0.4297]], "relaxed_in": "r²SCAN+rVV10", "starting_structure": "a calculated one from the Materials Project"}, "ground_state": {"method": "r²SCAN+rVV10", "program": "dft", "energy_above_hull_meV_per_atom": 0, "magnetic_order": "none"}, "notes_on_the_results": {"notes": ["By Löwdin's projections, Sn1's valence shell holds 1.56 s and 2.25 p electrons, of which the p orbital along the axis of Vzz holds 0.81 electrons, and the two across it 0.72 each on average; Sn2's valence shell holds 1.70 s and 1.98 p electrons, of which the p orbital along the axis of Vzz holds 0.66 electrons, and the two across it 0.66 each on average. These counts move charge from anions to cations, so they compare only between sites with like neighbours, and to about 0.03 electron. So small an imbalance says little about the gradient. In a few test crystals an s electron was worth about +3.6 mm/s of shift, and a p electron −0.4."]}, "run_times": {"this_property": ["r²SCAN+rVV10 single point with electric field gradients, 2 runs (7 atoms): 8 s (1,250 k-points) and 17 s (2,646 k-points) on 16 vCPUs (AMD EPYC).", "r²SCAN+rVV10 single point (7 atoms, 675 k-points): 11 s on 4 vCPUs (AMD EPYC).", "Together these used 7.4 vCPU-minutes."]}}